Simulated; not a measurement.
{"formula": "CoMnCrO4", "space_group": "Imma", "property": "band gap", "method": {"name": "HSE06, without phonons or spin–orbit coupling", "program": "dft", "known_error": "In our tests on 44 magnetic insulators of 3d metals, HSE06 missed the measured gap, mostly an edge of absorption, by 0.7 eV on average, and was usually too wide."}, "notes": ["Whether the gap is direct is judged in the zone of the magnetic cell, which is twice as large as the crystal's primitive cell and folds its bands.", "If this gap lies between the filled and the empty d levels of Co, HSE06 may overstate it, since in pyrite it sets such levels over 1 eV farther apart than GW does (Zhang and Jiang, 2021, Front. Chem. 9, 747972).", "Excitations within a partly filled d shell can absorb light far below this gap.", "The remaining notes are on the crystal's structure and ground state.", "r²SCAN+U can choose the wrong magnetic order, or give one to a crystal that really has none."], "caution": "The crystal's structure or ground state is in some doubt; see the notes after the results.", "values": {"band_gap_eV": 2.92, "gap_type": "indirect", "least_direct_gap_eV": 3.0, "sizes_of_the_largest_moments_within_atomic_spheres_μB": {"Mn": 3.99, "Cr": 2.45}}, "structure": {"cell": {"a": 5.86, "b": 5.899, "c": 8.348}, "sites": [["Co", "4c", 0.25, 0.25, 0.25], ["Mn", "4e", 0, 0.25, 0.6244], ["Cr", "4a", 0, 0, 0], ["O", "8h", 0, 0.0333, 0.2379], ["O", "8i", 0.2253, 0.25, 0.0182]], "relaxed_in": "r²SCAN+U (U = 2.3 eV on Co, 1.7 eV on Mn and 1 eV on Cr)", "starting_structure": "a calculated one from the Materials Project"}, "ground_state": {"method": "r²SCAN+U", "program": "dft", "energy_above_hull_meV_per_atom": 75, "band_gap_eV": 1.87, "magnetic_order": "antiferromagnetic"}, "notes_on_the_results": {"notes": ["The remaining notes are on the crystal's structure and ground state.", "In its magnetic order, a distortion shifts atoms by up to 0.01 Å, which is averaged out in the structure that is given."]}, "run_times": {"this_property": ["HSE06 single point with band energies (28 atoms, 24 k-points, bands at 8 k-points, spin-polarised): 2.1 min on 16 vCPUs (AMD EPYC)."]}}